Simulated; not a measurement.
{"formula": "Ba2SiSe4", "space_group": "Pnma", "property": "band gap", "method": {"name": "HSE06, without phonons or spin–orbit coupling, but for the values that name the coupling", "program": "dft", "known_error": "In our tests on 150 semiconductors to which it gave 1 to 4 eV, HSE06 missed the measured gap by 0.3 eV on average, and was up to about 1 eV too narrow in ionic ones."}, "notes": ["HSE06's band edges were sought on its k-mesh, at points where the ground state's bands lie at or near their edges, and where its own levels pointed to a narrower gap. So a place that symmetry doesn't fix is usually taken from those bands, and is only rough.", "Coordinates of k are in the reciprocal axes of the conventional cell."], "caution": "The crystal's structure or ground state is in some doubt; see the notes after the results.", "values": {"band_gap_eV": 3.09, "gap_type": "indirect, but nearly direct", "valence_top_at": "near k = (0.25, 0, 0)", "conduction_bottom_at": "Γ", "least_direct_gap_eV": 3.11, "least_direct_gap_at": "Γ", "band_gap_with_spin_orbit_eV": 3.06}, "structure": {"cell": {"a": 9.279, "b": 7.061, "c": 12.619}, "sites": [["Ba", "4c", 0.0208, 0.25, 0.166], ["Ba", "4c", 0.3739, 0.25, 0.9149], ["Si", "4c", 0.2689, 0.25, 0.5756], ["Se", "4c", 0.0103, 0.25, 0.9004], ["Se", "4c", 0.1891, 0.25, 0.4061], ["Se", "8d", 0.1728, 0.5119, 0.6473]], "relaxed_in": "r²SCAN+rVV10", "starting_structure": "a calculated one from the Alexandria database"}, "ground_state": {"method": "r²SCAN+rVV10", "program": "dft", "energy_above_hull_meV_per_atom": 23, "band_gap_eV": 2.63, "magnetic_order": "none"}, "notes_on_the_results": {"notes": ["At their nearest, the two edges' k-points lie 0.17 Å⁻¹ apart.", "The gap with spin–orbit coupling is HSE06's, less the 0.03 eV that the coupling takes from the gap in r²SCAN on this structure.", "The remaining notes are on the crystal's structure and ground state.", "The crystal lies 23 meV per atom above another structure of this formula, one from the Materials Project in space group P2_1/m."]}, "run_times": {"this_property": ["HSE06 single point with band energies (28 atoms, 12 k-points, bands at 8 k-points): 71 s on 32 vCPUs (Intel Xeon).", "r²SCAN single point (28 atoms, 12 k-points): 22 s on 4 vCPUs (Intel Xeon).", "r²SCAN single point (28 atoms, 48 k-points): 18 s on 16 vCPUs (Intel Xeon).", "r²SCAN single point with band energies, 3 runs (28 atoms, 12 k-points): from 12 s (bands at 8 k-points) to 38 s (bands at 45 k-points) on 16 vCPUs (Intel Xeon), summing to 86 s.", "r²SCAN single point with band energies, 2 runs (28 atoms, 12 k-points): 21 s (bands at 5 k-points) and 33 s (bands at 6 k-points) on 4 vCPUs (Intel Xeon).", "r²SCAN+SOC single point with band energies (28 atoms, 12 k-points, with a search for the band edges over many further k-points): 66 s on 16 vCPUs (Intel Xeon).", "Together these used 88 vCPU-minutes.", "Of these, the runs added for a study of the band edges with spin–orbit coupling (methods run: r²SCAN, r²SCAN+SOC) used 50 vCPU-minutes.", "A calculation may also rest on runs that weren't added for it."]}}